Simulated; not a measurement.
{"formula": "Zr3Te", "space_group": "I-4", "property": "core-level binding energy in X-ray photoemission", "of": {"line": "Te 3d5/2"}, "method": {"name": "HSE06 without the valence electrons' spin–orbit coupling, with a core electron lifted to the Fermi level on one atom in a supercell of 48 atoms, and the valence electrons relaxed (ΔSCF)", "program": "dft", "known_error": "In our tests without moments, this calculation in HSE06 put 15 measured lines of elements past Ti too low by 0.4 to 2.8 eV, so only differences between one element's crystals should be set against measurements."}, "notes": ["The energies are the calculation's own, with no measured line to set their scale. In the supercell, the DFT code's search for a lower state of the electrons was off. Satellites, vibrations and surfaces are left out."], "structure": {"cell": {"a": 11.392, "c": 5.664}, "sites": [["Zr", "8g", 0.0195, 0.1414, 0.2276], ["Zr", "8g", 0.0823, 0.6032, 0.0386], ["Zr", "8g", 0.1856, 0.7171, 0.4871], ["Te", "8g", 0.0329, 0.2113, 0.7264]], "relaxed_in": "r²SCAN", "starting_structure": "a calculated one from the Materials Project"}, "values": {"binding_energy_from_the_fermi_level_eV": 570.91, "counted_from": "the Fermi level"}, "ground_state": {"method": "r²SCAN", "program": "dft", "energy_above_hull_meV_per_atom": 0, "magnetic_order": "none"}, "notes_on_the_results": {"notes": ["The same calculation in plain r²SCAN gives 573.55 eV. Part of that difference is the core's own, and alike in all of the element's crystals."]}, "run_times": {"this_property": ["HSE06 single point (16 atoms, 81 k-points): 4.1 min on 16 vCPUs (AMD EPYC).", "HSE06 ΔSCF core-level binding energy from a ground state and a spin-polarised core-hole run (48 atoms, 3×3×3 k-mesh): 2.1 h on 32 vCPUs (Intel Xeon).", "r²SCAN single point (16 atoms, 81 k-points): 14 s on 4 vCPUs (AMD EPYC).", "r²SCAN ΔSCF core-level binding energy from a ground state and a spin-polarised core-hole run (48 atoms, 3×3×3 k-mesh): 11 min on 16 vCPUs (AMD EPYC).", "Together these used 70 vCPU-hours."]}}